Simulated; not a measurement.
{"formula": "Ta6NbRu2", "space_group": "C2/m", "property": "Bader charges", "method": {"name": "r²SCAN, with Bader's analysis of the density", "program": "our DFT code", "known_error": "In our tests on over 100 crystals, our DFT code's and VASP's mean charges of an element differed by 0.01 e in the median, and by about 0.3 e at most, in perchlorates, where our DFT code's match a calculation with all the electrons."}, "notes": ["A Bader charge is not an oxidation state: in a salt it's usually smaller, and in an alloy it also counts how the atoms share the space.", "Our own script averages the atoms' charges, and gives any maximum of the density on a bond between two like atoms of a non-metal or metalloid to those atoms.", "Electrons between the atoms, as in an electride, count as an atom's unless the density has a maximum there.", "The values leave out spin–orbit coupling."], "values": {"mean_charges_e": {"Ta": 0.33, "Nb": 0.66, "Ru": -1.32}, "mean_basin_volumes_Å3": {"Ta": 16.4, "Nb": 15.1, "Ru": 19.5}}, "structure": {"cell": {"a": 10.268, "b": 3.212, "c": 9.731, "beta": 108.53}, "sites": [["Ta", "4i", 0.004, 0, 0.3312], ["Ta", "4i", 0.3299, 0, 0.1123], ["Ta", "4i", 0.3307, 0, 0.4389], ["Nb", "2a", 0, 0, 0], ["Ru", "4i", 0.3339, 0, 0.7788]], "relaxed_in": "r²SCAN", "starting_structure": "a calculated one from the Alexandria database"}, "ground_state": {"method": "r²SCAN", "program": "our DFT code", "energy_above_hull_meV_per_atom": 43, "magnetic_order": "none"}, "run_times": {"this_property": ["Our DFT code, r²SCAN single point with Bader charges (9 atoms, 576 k-points): 26 s on 16 vCPUs (AMD EPYC)."]}}